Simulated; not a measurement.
{"formula": "Hf5GaSn3", "space_group": "P6_3/mcm", "property": "Bader charges", "method": {"name": "r²SCAN, with Bader's analysis of the density", "program": "our DFT code", "known_error": "In our tests on over 100 crystals, our DFT code's and VASP's mean charges of an element differed by 0.01 e in the median, and by about 0.3 e at most, in perchlorates, where our DFT code's match a calculation with all the electrons."}, "notes": ["Sites are numbered by element in the order of the structure's list, and are given only where an element's atoms differ by 0.05 e or more.", "A Bader charge is not an oxidation state: in a salt it's usually smaller, and in an alloy it also counts how the atoms share the space.", "Our own script averages the atoms' charges, and gives any maximum of the density on a bond between two like atoms of a non-metal or metalloid to those atoms.", "Electrons between the atoms, as in an electride, count as an atom's unless the density has a maximum there.", "The values leave out spin–orbit coupling."], "values": {"mean_charges_e": {"Hf": 1.14, "Ga": -1.26, "Sn": -1.48}, "charges_of_unlike_sites_e": {"Hf1": 0.93, "Hf2": 1.28}, "mean_basin_volumes_Å3": {"Hf": 16.6, "Ga": 20.2, "Sn": 27.6}}, "structure": {"cell": {"a": 8.598, "c": 5.807}, "sites": [["Hf", "4d", "1/3", "2/3", 0], ["Hf", "6g", 0.2656, 0, 0.25], ["Ga", "2b", 0, 0, 0], ["Sn", "6g", 0.6101, 0, 0.25]], "relaxed_in": "r²SCAN", "starting_structure": "a calculated one from the Materials Project"}, "ground_state": {"method": "r²SCAN", "program": "our DFT code", "energy_above_hull_meV_per_atom": 0, "magnetic_order": "none"}, "run_times": {"this_property": ["Our DFT code, r²SCAN single point with Bader charges (18 atoms, 324 k-points): 20 s on 16 vCPUs (AMD EPYC)."]}}